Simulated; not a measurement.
{"fragment": "Co(tmeda)", "formula": "CoC6H16N2", "abbreviations": {"tmeda": "tetramethylethylenediamine, C6H16N2"}, "face": "CoAl(110)", "about": "Part of a network of reactions for the thermal atomic layer deposition of CoAl on itself. The slab was cut from the crystal at rev-vdW-DF2's lattice (a = 2.839 Å), and is 6.2 Å thick, with its lowest 50% of atoms held and Al and Co outermost. It's the face that NiAl and RhAl have lowest in rev-vdW-DF2, and its surface energy is 5% above that of CoAl's own lowest, (210), at the middle of the film's range of chemical potentials. In rev-vdW-DF2's tests of this slab with Cl, CO and an adatom, a finer k-mesh than the energies' moved an energy of adsorption by up to 0.02 eV (0.8%), a wider cell (where the site was the same) by 0.006 eV (0.3%), and more held layers by 0.04 eV (1.9%), where the percentages are of those energies' mean size. The clean slab has no moment in rev-vdW-DF2, but r²SCAN+rVV10 has a magnetic state that is 41 meV an atom lower, which isn't used.", "method": "Plane-wave PAW DFT. rev-vdW-DF2 made the structures and vibrations, from starts that learned potentials proposed, and r²SCAN+rVV10, optB88-vdW and RPBE are single points on those structures. optB88-vdW is close kin to rev-vdW-DF2, so their agreement shows little, and RPBE has no dispersion, so it binds large fragments too weakly. A star marks what is adsorbed. Each fragment is alone in its cell on a clean face, where a film that grows is crowded and rough. Energies are electronic, with no zero-point energy unless they say so. The slab is Al32Co32, with its lowest 32 atoms held, in a cell of 0.91 nm² by 25 Å, with a dipole correction. Its k-mesh is 2×2 shifted for structures and 3×3 shifted for energies, which are extrapolated from a Gaussian smearing of 0.2 eV. Each energy had a search for lower electronic states. rev-vdW-DF2's also tested for a magnet, and the other methods have spin only where it found one. Free molecules and solids were relaxed in rev-vdW-DF2 too, in cells and meshes of their own, and each method has one cutoff for them and the slab. Atoms count as bonded within 1.22 times the sum of their covalent radii plus 0.1 Å, and hollows of different stacking aren't told apart. Wavenumbers are with the slab held still, so by the reduced mass the stretch of a bond to one of its atoms is too low, by up to about half where that atom is much the lighter.", "search": "The learned potential PET-MAD relaxed 112 starts, which were made by docking it at random sites. It then tried 96 changes to the lowest. Another learned potential relaxed 144 more starts. DFT relaxed 5 of the proposed structures.", "known_errors": ["Against 9 binding energies of H, O and small molecules on Ru, Rh and Ir, derived from measurements, the mean absolute error was 0.33 eV (29% of the mean size) in rev-vdW-DF2, 0.49 (43%) in r²SCAN+rVV10, 0.33 (29%) in optB88-vdW and 0.29 (25%) in RPBE. In rev-vdW-DF2, all of them were too strong. RPBE's error is mostly that of NH₃ and two alkanes, which it binds too weakly or not at all. In rev-vdW-DF2, 7 differences between them of over 0.2 eV (0.61 on average) were 25% off, and 100% had the right sign. So rev-vdW-DF2 missed our pass mark (0.2 eV and 25%, with differences under 50% off and 85% right in sign). Trends between faces are barely tested. No measured case had a halogen, a precursor or a large ligand, or was on Mo or a compound.", "In all 26 whole reactions that were checked against tabulated enthalpies (of metal halides, carbonyls and RuO₄), all four methods put the way from the gaseous precursor to the film too far uphill, by a mean 1.6 to 1.9 eV a molecule (47% to 57% of the mean size). Their spread doesn't show this error, and how it's shared among the steps is unknown.", "A random 75 early fragments were searched again, about three times as hard and from another seed. In rev-vdW-DF2 that found a state over 0.1 eV lower (3% of a mean formation energy) in 6 of them, by at most 0.8 eV. The larger ones among them had had about 50 to 65 starts on PET-MAD, where later ones have 112."], "first_starts_that_became_something_else_on_PET-MAD": {"CoH(CH3N(CH2)CH2CH2N(CH3)CH3)*": 2}, "formation_energy_eV": {"reaction": "Co(solid) + 6 CH4(g) + 2 NH3(g) → Co(tmeda)* + 7 H2(g)", "rev-vdW-DF2": 4.49, "optB88-vdW": 4.3, "RPBE": 6.94, "range": "2.64 eV, 50% of their mean size (0.19 eV without RPBE)", "signs": "agree"}, "in_rev-vdW-DF2": {"bonded": "Co to 2 Al and 2 Co", "bonds_to_the_slab_Å": {"Co1–Co(s)": [2.3, 2.3], "Co1–Al(s)": [2.67, 2.67]}, "own_bonds_Å": {"Co1–N6": 2.24, "C2–N6": 1.48, "N6–C7": 1.48, "N6–C11": 1.48, "C11–C14": 1.51, "Co1–N17": 2.23, "C14–N17": 1.48, "N17–C18": 1.48, "N17–C22": 1.48}, "bader_charge_e": 0.14, "bader_charges_e": {"Co1": 0.12, "C2": 0.28, "N6": -0.95, "C7": 0.28, "C11": 0.32, "C14": 0.32, "N17": -0.95, "C18": 0.28, "C22": 0.28}, "work_function_eV": {"clean": 5.0, "with_it": 2.83}, "d_band_centre_of_the_bonded_atoms_when_clean_eV": -0.72, "moment_of_the_cell_μB": 3.9, "largest_move_of_a_slab_atom_Å": 0.09, "wavenumbers_cm-1": "45 57 59 74 116 118 133 152 161 193 200 241 247 277 296 299 299 367 383 434 444 454 463 584 763 784 926 931 992 995 1004 1030 1059 1078 1081 1108 1142 1166 1197 1219 1220 1265 1267 1334 1368 1388 1389 1412 1416 1420 1421 1424 1428 1436 1440 1442 1444 1454 1456 2860 2862 2866 2868 2871 2883 2950 2950 2969 2970 2975 2993 3008 3009 3020 3020", "poses_and_their_eV_above_it_on_the_structures_mesh": [["Co to 2 Al and 2 Co", 0.0], ["Co to 2 Al and 2 Co", 0.14], ["Co to 2 Al and 1 Co", 0.52]], "structure_Å": "Co1 0.00 0.00 1.70; C2 1.16 -2.50 3.29; H3 0.18 -2.95 3.14; H4 1.63 -2.91 4.21; H5 1.80 -2.75 2.43; N6 1.03 -1.03 3.40; C7 2.38 -0.44 3.51; H8 2.33 0.66 3.49; H9 2.98 -0.76 2.64; H10 2.87 -0.77 4.44; C11 0.22 -0.73 4.60; H12 -0.64 -1.40 4.60; H13 0.81 -0.95 5.52; C14 -0.23 0.71 4.61; H15 -0.81 0.93 5.52; H16 0.64 1.39 4.61; N17 -1.03 1.02 3.40; C18 -1.17 2.49 3.30; H19 -0.18 2.94 3.15; H20 -1.63 2.90 4.22; H21 -1.80 2.75 2.44; C22 -2.38 0.43 3.50; H23 -2.98 0.75 2.64; H24 -2.33 -0.67 3.48; H25 -2.88 0.76 4.44; Al(s) -1.67 1.18 -0.02; Al(s) 1.67 -1.17 -0.02; Co(s) 0.81 1.16 -0.11; Co(s) -0.81 -1.15 -0.11"}, "doubts": ["Some of these results are doubtful; see the notes after them."], "notes_on_the_results": {"doubts": ["It has a moment, but r²SCAN+rVV10 would make the whole slab a magnet. So that method ran without spin, and its energy includes rev-vdW-DF2's change with spin, of -0.63 eV.", "It has a moment in RPBE that differs from rev-vdW-DF2's by over 2 μB, so that energy may include the slab's own magnetism.", "The solid metal has r²SCAN+rVV10's own change with spin, which is larger than rev-vdW-DF2's. So no energy against it is given in that method where the surface takes rev-vdW-DF2's."]}, "run_times": ["a search for a fragment's poses with the learned potential PET-MAD (89 atoms): 579 s on 16 vCPUs (Intel Xeon).", "relaxations with a learned potential, and not DFT (89 atoms): 31 s on one shared H100.", "rev-vdW-DF2 relaxation of a slab, 6 runs (64 to 89 atoms): 17 to 832 s each on 16 vCPUs (AMD EPYC, Intel Xeon).", "rev-vdW-DF2 single point on a slab, with a search for lower electronic states, 4 runs (64 to 89 atoms): 11 to 563 s each on 16 vCPUs (AMD EPYC).", "r²SCAN+rVV10 single point on a slab, with a search for lower electronic states, 2 runs (64 to 89 atoms): 66 to 87 s each on 16 vCPUs (AMD EPYC).", "optB88-vdW single point on a slab, with a search for lower electronic states, 2 runs (64 to 89 atoms): 23 to 516 s each on 16 vCPUs (AMD EPYC, Intel Xeon).", "RPBE single point on a slab, with a search for lower electronic states, 2 runs (64 to 89 atoms): 18 to 752 s each on 16 vCPUs (AMD EPYC).", "rev-vdW-DF2 force constants of an adsorbate by finite differences in the DFT code, 5 runs (89 atoms): 440 to 1,142 s each on 16 vCPUs (AMD EPYC, Intel Xeon)."]}